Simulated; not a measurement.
{"fragment": "F", "formula": "F", "covered_by": "F*, 29 in the cell, or 21.2 a nm²", "face": "γ-TiAl(110)", "about": "Part of a network of reactions for the thermal atomic layer deposition of TiAl on itself. The slab was cut from the crystal at rev-vdW-DF2's lattice (a = 2.808, c = 4.064 Å), and is 8.4 Å thick, with its lowest 57% of atoms held and Al outermost. Its indices are those of the usual four-atom cell, whose a is √2 times that one. In rev-vdW-DF2 it had the lowest surface energy, by only 1 to 3%, of 8 endings of 5 low-index faces that aren't polar, each in its smallest cell, at chemical potentials midway between those of the film's equilibria with its two neighbouring solids. In rev-vdW-DF2's tests of this slab with Cl, CO and an adatom, a finer k-mesh than the energies' moved an energy of adsorption by up to 0.02 eV (1.3%), a wider cell (where the site was the same) by 0.02 eV (1.4%), and more held layers by 0.09 eV (6.0%), where the percentages are of those energies' mean size. The film is taken to be this form of the crystal, though it may grow in another, or be amorphous. The clean slab has no moment in rev-vdW-DF2, but r²SCAN+rVV10 has a magnetic state that is 5 meV an atom lower, which isn't used.", "method": "Plane-wave PAW DFT in our DFT code. rev-vdW-DF2 made the structures and vibrations, from starts that learned potentials proposed, and r²SCAN+rVV10, optB88-vdW and RPBE are single points on those structures. optB88-vdW is close kin to rev-vdW-DF2, so their agreement shows little. RPBE has no dispersion, so it binds large fragments too weakly, to the slab and to each other. A star marks what is adsorbed. Energies are electronic, with no zero-point energy unless they say so. PET-MAD ran with D3 dispersion. The slab is Al48Ti36, with its lowest 48 atoms held, in a cell of 1.37 nm² by 25 Å, with a dipole correction. Its k-mesh is 2×2 shifted for structures and 3×3 for energies, which are extrapolated from a Gaussian smearing of 0.2 eV. Each energy had a search for lower electronic states. rev-vdW-DF2's also tested for a magnet, and the other methods have spin only where it found one. In a bond or a structure the slab's atoms are marked (s) and the layer's (l), and z is from the slab's highest atom under the layer alone. Atoms count as bonded within 1.22 times the sum of their covalent radii plus 0.1 Å, and hollows of different stacking aren't told apart. Wavenumbers are with the slab held still, so by the reduced mass the stretch of a bond to one of its atoms is too low, by up to about half where that atom is much the lighter. The layer is held still too, so the stretch of a heavy atom's bond to one of its light atoms can be several times too low. The layer's copies are spectators, and whatever the equation names is added to them. Every structure has that same count, which stay whole on the slab but are arranged anew, and its energy is taken against the layer alone, as its own search arranged it, which needn't be the lowest way. What is added can squeeze the spectators into the rest of a small cell, which can cost more than on a wide face at this coverage. Only a metal atom that is added, bare or in a complex, may bond to spectators, and not if one of its ligands is their like. Any other bond to one counts as another species, and so as another step. Whether such a layer would form, or last at a process's temperature, isn't tested here.", "the_layer_alone_in_rev-vdW-DF2": {"copies_by_their_bonds": {"F to 2 Al": 15, "F to 1 Al and 2 Ti": 8, "F to 2 Al and 1 Ti": 5, "F to 1 Al": 1}, "copies_under_a_slab_atom": 10, "it_rebuilds_the_face": "It moves atoms of the slab by up to about 1.6 Å."}, "known_errors": ["Against 9 binding energies of H, O and small molecules on Ru, Rh and Ir, derived from measurements, the mean absolute error was 0.33 eV (29% of the mean size) in rev-vdW-DF2, 0.49 (43%) in r²SCAN+rVV10, 0.33 (29%) in optB88-vdW and 0.29 (25%) in RPBE. In rev-vdW-DF2, all of them were too strong. RPBE's error is mostly that of NH₃ and two alkanes, which it binds too weakly or not at all. In rev-vdW-DF2, 7 differences between them of over 0.2 eV (0.61 on average) were 25% off, and 100% had the right sign. So rev-vdW-DF2 missed our pass mark (0.2 eV and 25%, with differences under 50% off and 85% right in sign). Trends between faces are barely tested. No measured case had a halogen, a precursor or a large ligand, or was on Mo or a compound.", "That check is of clean faces. Among spectators only two values were checked, water's binding among O on Ru and CO's barrier to burning among O on Rh (with 0.44 of a layer, against the measured 0.5), and the mean absolute error was 0.18 eV (20% of the mean size) in rev-vdW-DF2, 0.33 (37%) in r²SCAN+rVV10, 0.18 (21%) in optB88-vdW and 0.27 (30%) in RPBE. These are too few for a pass.", "A lower arrangement may exist. A fragment that is no step's reactant has seldom had such a start.", "Of 161 random states and tops on covered faces, a search twice as long from another seed found one lower by over 0.1 eV for 29 (18%), by 1.12 eV at most, and only a higher one for 25. It found one for 1 of the 2 that had none.", "In 14 random cases with no spin in the narrower cells, VASP's r²SCAN+rVV10 gave the saddles' heights over their two ends within 0.008 eV of this program's on average (1.0% of their mean size), and 0.04 eV at worst."], "search": "The learned potential PET-MAD relaxed 124 starts, and then 64 changes to the lowest. Some were set aside, as one of the slab's atoms left its site (47 starts). Another learned potential relaxed the lowest again. DFT relaxed 3 of the proposed structures.", "reaction": "F(g) → F*", "its_energy_eV": {"clean": {"rev-vdW-DF2": -5.36, "r²SCAN+rVV10": -5.18, "optB88-vdW": -5.37, "RPBE": -4.86}}, "in_rev-vdW-DF2": {"bonded": "F to 2 Al", "bonded_on_the_clean_face": "F to 2 Al", "bonds_to_the_slab_Å": {"F1–Al(s)": [1.81, 1.93]}, "bader_charge_e": -0.88, "work_function_eV": {"the_layer_alone": 4.98, "with_it": 4.52}, "wavenumbers_cm-1": "242 301 451", "to_the_nearest_spectators_Å": ["F1–F(l) 2.45", "F1–F(l) 2.46", "F1–F(l) 2.59"], "structure_Å": "F1 0.00 0.00 0.72; Al(s) 1.77 0.08 0.35; Al(s) -1.57 -0.18 -0.39; F(l) 1.84 -1.60 0.95; F(l) 1.33 0.06 -1.35; F(l) -1.02 1.43 -1.18"}, "doubts": ["Some of these results are doubtful; see the notes after them."], "notes_on_the_results": {"doubts": ["F*, with the layer, moves an atom of the slab by about 2.03 Å, so it doesn't simply lie on the face as that was cut.", "In rev-vdW-DF2 2 of 3 starts of F* didn't stay as they were. The lowest of those moved an atom of the surface by 2.2 Å, 0.71 eV below the given state, which may be short-lived.", "The layer itself may not last. In rev-vdW-DF2 a structure of it in which one of the slab's atoms left its site lay 1.05 eV lower, and was set aside."]}, "run_times": ["a search for a fragment's layers with the learned potential PET-MAD (116 atoms): 7,707 s on 16 vCPUs (AMD EPYC).", "anneals by molecular dynamics, and relaxations with a learned potential, and not DFT (113 atoms): 102 s on one shared H100.", "relaxations with a learned potential, and not DFT, 2 runs (113 to 114 atoms): 2 to 3 s each on one shared H100.", "rev-vdW-DF2 relaxation of a slab in our DFT code, 8 runs (113 to 114 atoms): 77 to 171 s each on 16 vCPUs (AMD EPYC).", "rev-vdW-DF2 single point on a slab in our DFT code, with a search for lower electronic states, 3 runs (113 to 114 atoms): 25 to 520 s each on 16 vCPUs (AMD EPYC).", "a search for a fragment's poses with the learned potential PET-MAD (85 atoms): 52 s on 16 vCPUs (Intel Xeon).", "a search for a fragment's poses among spectators with the learned potential PET-MAD (114 atoms): 1,460 s on 16 vCPUs (Intel Xeon).", "r²SCAN+rVV10 single point on a slab in our DFT code, with a search for lower electronic states, 2 runs (113 to 114 atoms): 302 to 322 s each on 16 vCPUs (AMD EPYC, Intel Xeon).", "optB88-vdW single point on a slab in our DFT code, with a search for lower electronic states, 2 runs (113 to 114 atoms): 58 to 78 s each on 16 vCPUs (AMD EPYC).", "RPBE single point on a slab in our DFT code, with a search for lower electronic states, 2 runs (113 to 114 atoms): 64 to 140 s each on 16 vCPUs (AMD EPYC, Intel Xeon).", "rev-vdW-DF2 force constants of an adsorbate by finite differences in our DFT code (114 atoms): 123 s on 16 vCPUs (AMD EPYC)."]}